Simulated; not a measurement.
{"formula": "Y4Ir7Sn6", "space_group": "Im-3m", "property": "Mössbauer parameters", "of": {"nucleus": "119Sn"}, "method": {"name": "r²SCAN", "program": "dft", "known_error": "In our tests its isomer shifts missed 27 measured ones by 0.12 mm/s on average, and its splittings were typically a quarter off, and too large for tin(II)."}, "notes": ["The parameters are for atoms at rest. Velocities are for the γ ray of 23.87 keV. The splitting has the sign of eQVzz, for the excited level's tabulated quadrupole moment Q of −132 mb (Stone, IAEA, INDC(NDS)-0833, 2021).", "The isomer shift is against CaSnO₃ or SnO₂, from the density at the nucleus by a straight line that is fitted to the measured shifts of 27 sites. How well it ranks similar crystals hasn't been tested.", "Spin–orbit coupling is left out, which can move the gradients at and beside Ir and Sn. In our tests it moved some heavy elements' by next to nothing, and Bi's in Bi₂Se₃ by over half."], "structure": {"cell": {"a": 8.73}, "sites": [["Y", "8c", 0.25, 0.25, 0.25], ["Ir", "2a", 0, 0, 0], ["Ir", "12d", 0.25, 0, 0.5], ["Sn", "12e", 0.3153, 0, 0]], "relaxed_in": "r²SCAN", "starting_structure": "a guess, made by putting other elements into a known structure and scaling its cell"}, "values": {"sites": {"Sn": {"isomer_shift_mm_per_s": 1.51, "quadrupole_splitting_mm_per_s": -0.06, "Vzz_1e21_V_per_m2": 0.74, "asymmetry": 0, "Vzz_axis": "along ⟨100⟩ (towards a neighbouring Ir)"}}}, "ground_state": {"method": "r²SCAN", "program": "dft", "energy_above_hull_meV_per_atom": 0, "magnetic_order": "none"}, "notes_on_the_results": {"notes": ["By Löwdin's projections, Sn's valence shell holds 1.32 s and 2.94 p electrons, of which the p orbital along the axis of Vzz holds 0.95 electrons, and the two across it 0.99 each on average. These counts move charge from anions to cations, so they compare only between sites with like neighbours, and to about 0.03 electron. In our tests an imbalance of under 0.2 electron followed the gradient poorly. In a few test crystals an s electron was worth about +3.6 mm/s of shift, and a p electron −0.4."]}, "run_times": {"this_property": ["r²SCAN single point with electric field gradients (17 atoms, 9×9×9 k-mesh): 13 s on 16 vCPUs (Intel Xeon).", "r²SCAN single point with electric field gradients (17 atoms, 7×7×7 k-mesh): 35 s on 4 vCPUs (Intel Xeon).", "r²SCAN single point (17 atoms, 7×7×7 k-mesh): 37 s on 4 vCPUs (Intel Xeon).", "Together these used 8.3 vCPU-minutes."]}}